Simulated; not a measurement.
{"material": "amorphous Zr₅₀Nb₂₉Ta₂₁", "family": "amorphous metals", "design": {"base": "Zr", "second": "Nb", "second_percent": 29, "third": "Ta", "third_percent": 21, "fourth": null, "fourth_percent": 0}, "nominal_atomic_percent": {"Nb": 29.0, "Ta": 21.0, "Zr": 50.0}, "method": "The learned potential PET-MAD-S 1.6 cooled 6 melts of about 100 atoms (starting temperature 2100 to 2500 K) at 16 to 60 K/ps, with its pressure corrected to DFT's, to 45% of their starting temperature, and then to 300 K in a few ps. r²SCAN then relaxed each glass's atoms and volume at 0 K. So fast a quench leaves more disorder than a real glass has, and the composition may really crystallise or unmix. VASP then calculated the cells in r²SCAN at one k-point, without spin. A cell counts as relaxed if no force is over 0.15 eV/Å. For the moduli, our DFT code relaxed the atoms of each cell further, to a tolerance of 0.01 eV/Å, in r²SCAN at one k-point, at VASP's volume and with spin treated as in VASP. In the cells that gave moduli, atoms moved by up to 0.96 Å, so some of the moduli are of a slightly different structure from the other values'. Our DFT code then relaxed the atoms again under each of six strains, at ±1%. A cell gives no moduli if an atom then moves by over 0.15 Å. The cells that stay elastic may be stiffer than the others. A standard error from two or three cells can be far too small. One k-point is coarse for a metal, so a finer mesh could move the moduli either way. The moduli are Voigt's averages, an upper bound. Neighbours are counted within the mean of their solid-angle shells, and their means are over the atoms. The mean bond length averages each kind of bond's median. The formation energy is from the elements' crystals and molecules, whose runs had their own cutoff and k-meshes, with no correction.", "check_against_measurements": {"summary": "Against measurements on amorphous metals, this method's mean error, and its root-mean-square error in a change, were: density 3% high and 9% (31 cases); Young's modulus 9% low and 17% (58 cases, and 2 with no value). Over amorphous materials of all sorts, they were 1% high and 2% for 50 bond lengths, and 1% high and 13% for 53 coordination numbers. No formation energy or thermal conductivity was compared. Magnetisations were compared almost only for alloys rich in Fe, Co and Ni. The spins start parallel, so a dilute alloy can keep a moment here and really be no ferromagnet, as Co₄₅Y₅₅ did, with 0.12 T. Moduli for which DFT relaxed the atoms under strain, as here, weren't compared with measurements. In those that were, a learned potential proposed how the atoms shift, which relaxes them less fully, and so gives stiffer values. So this record's method is probably further below measured moduli, on average, than that comparison shows.", "properties": {"density": {"bar": "missed, with an error in a change of 9%, against a bar of 5.5% and 80% for predicting no change", "least_change_taken_as_resolved": "10%"}, "Young's modulus": {"bar": "unchecked", "least_change_taken_as_resolved": "22%"}}}, "known_limit": "The mean bond length averages each kind of bond's median length, by their numbers. So it isn't a true mean, and can't show a tail of long bonds.", "density_g_per_cm3": {"mean": 8.822, "standard_error": 0.005, "cells": 5}, "youngs_modulus_gpa": {"mean": 63.412, "standard_error": 0.852, "cells": 3}, "mean_coordination": {"mean": 12.624, "standard_error": 0.032, "cells": 5}, "mean_bond_length_angstrom": {"mean": 3.113, "standard_error": 0.003, "cells": 5}, "formation_energy_ev_per_atom": {"mean": 0.175, "standard_error": 0.002, "cells": 5}, "reuss_lower_bound_on_youngs_modulus_gpa": 59.285, "neighbours": {"Nb": {"Nb": {"number": 2.883, "median_distance_angstrom": 2.96}, "Ta": {"number": 2.538, "median_distance_angstrom": 2.947}, "Zr": {"number": 6.703, "median_distance_angstrom": 3.122}}, "Ta": {"Nb": {"number": 3.505, "median_distance_angstrom": 2.947}, "Ta": {"number": 2.476, "median_distance_angstrom": 2.94}, "Zr": {"number": 6.324, "median_distance_angstrom": 3.109}}, "Zr": {"Nb": {"number": 3.888, "median_distance_angstrom": 3.122}, "Ta": {"number": 2.656, "median_distance_angstrom": 3.109}, "Zr": {"number": 6.504, "median_distance_angstrom": 3.247}}}, "notes_on_the_results": {"remarks": ["3 of the 6 melts showed Bragg peaks at first, and ended amorphous only when cooled again, faster.", "Cell 4 gave no elastic constants. An atom moved by over 0.15 Å under a strain of 1%, which doesn't count as elastic.", "Cell 5 gave no relaxation. The relaxation stalled.", "Cell 6 gave no elastic constants. An atom moved by over 0.15 Å under a strain of 1%, which doesn't count as elastic."]}, "run_times": ["tight r²SCAN relaxation in our DFT code, 5 runs (100 atoms): 34 to 229 s each on 16 vCPUs (AMD EPYC, Intel Xeon).", "r²SCAN relaxations in our DFT code at a strain of each sign, 21 runs (100 atoms): 71 to 256 s each on 16 vCPUs (AMD EPYC, Intel Xeon)."]}